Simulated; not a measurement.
{"formula": "Ti7NbN8", "space_group": "Fm-3m", "property": "core-level shift in X-ray photoemission", "of": {"line": "Nb 3d", "reference": "niobium, in space group 229"}, "method": {"name": "r²SCAN without spin–orbit coupling, with a core electron lifted to the Fermi level on one atom in a supercell of 64 atoms, and the valence electrons relaxed (ΔSCF). Our own script subtracts the reference crystal's result", "program": "VASP 6.6.1", "known_error": "In our tests on 43 lines of metals it missed the measured shifts by 0.3 eV on average, and Pd's and Pt's in intermetallics were about 0.6 too high."}, "notes": ["A positive shift is a higher binding energy than the reference's. The initial-state part is from the level's depth in the ground state, and the screening part is positive where the hole is screened less well than in the reference. Satellites, vibrations and surfaces are left out.", "The level's depth is from the crystal's own cell, and the screening part from two runs of the supercell with the same settings, with the hole and without. There the hole's atom is a species of its own, and the others may have softer PAW files.", "The reference was calculated at its measured structure."], "values": {"binding_energy_from_the_fermi_level_eV": 204.13, "binding_energy_shift_eV": 1.83, "initial_state_part_eV": 1.93, "screening_part_eV": -0.1, "counted_from": "the Fermi level", "reference_counted_from": "the Fermi level"}, "structure": {"cell": {"a": 8.515}, "sites": [["Ti", "4a", 0, 0, 0], ["Ti", "24d", 0, 0.25, 0.25], ["Nb", "4b", 0.5, 0.5, 0.5], ["N", "8c", 0.25, 0.25, 0.25], ["N", "24e", 0.2461, 0, 0]], "relaxed_in": "r²SCAN", "starting_structure": "an ordered model of a disordered alloy, made by putting other elements into a structure from the Materials Project or the Crystallography Open Database and relaxing it with the learned potential PET-OMat"}, "ground_state": {"method": "r²SCAN", "program": "our DFT code", "energy_above_hull_meV_per_atom": 27, "magnetic_order": "none"}, "run_times": {"this_property": ["VASP, r²SCAN ground state with its core levels, 2 runs: 19 s (1 atom, 23×23×23 k-mesh) and 1.9 min (16 atoms, 8×8×8 k-mesh) on 16 vCPUs (AMD EPYC).", "VASP, r²SCAN ΔSCF core-level binding energy from a ground state and a core-hole run, 2 runs: 7.2 min (27 atoms, 4×4×4 k-mesh) and 11 min (64 atoms, 54 k-points) on 16 vCPUs (AMD EPYC).", "Together these used 5.6 vCPU-hours.", "Its runs, timed or not, include those on its reference."]}}